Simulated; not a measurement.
{"formula": "Rb2CrPu3O12", "space_group": "C2/m", "property": "magnetic ground state among collinear orders", "method": {"name": "r²SCAN", "program": "dft", "known_error": "On compounds of Ce, Yb and the actinides in our tests, it told rightly whether a magnet has a net moment or is an antiferromagnet in 29 of 41, and gave moments to 30 of 43 that have no magnetic order."}, "notes": ["The moments are spins alone, and a site's is that within a sphere whose radius is about 0.4 of its atom's shortest bond.", "A label such as Pu1 counts that element's sites, in the structure's order.", "The values with spin–orbit coupling rest on a further run, with no atom moved and the spins started along c. All the others leave it out. A small change in an actinide's spin doesn't show that the coupling matters little.", "A partly filled 5f shell has several states in r²SCAN, and a calculation can end in one that is up to 0.1 eV per atom above the lowest, with another gap and another ranking of the magnetic orders. An order of the 5f electrons can distort a crystal far more here than it really does: in our tests it strained a cubic one by 3.5%.", "The moments on plutonium are the spins alone, without the orbital moment, which opposes the spin and is usually as large or larger. The real moments on plutonium, and their order, may be quite different, or they may vanish.", "r²SCAN puts the filled 5f levels of plutonium too high and the empty ones too low, so the real gap may be much wider than r²SCAN's, as it was by 1.5 to 2 eV in our tests of three dioxides."], "caution": "Some of these results are doubtful; see the notes after them.", "structure": {"cell": {"a": 12.266, "b": 7.764, "c": 7.367, "beta": 120.83}, "sites": [["Rb", "4i", 0.3607, 0, 0.6165], ["Cr", "2a", 0, 0, 0], ["Pu", "2c", 0, 0, 0.5], ["Pu", "4e", 0.25, 0.25, 0], ["O", "4i", 0.0561, 0, 0.295], ["O", "4i", 0.3267, 0, 0.067], ["O", "8j", 0.1234, 0.1806, 0.061], ["O", "8j", 0.1312, 0.184, 0.6648]], "relaxed_in": "r²SCAN", "starting_structure": "a calculated one from the Alexandria database"}, "values": {"magnetic_order": "ferromagnetic", "kind_of_order_is_decided_in_this_method": true, "net_moment_μB_per_formula_unit": 8.0, "magnetisation_T": 0.31, "site_moments_μB": {"Cr": 2.14, "Pu1": 1.42, "Pu2": 2.02, "O3": -0.13, "O1": -0.1, "O4": -0.1, "O2": -0.14}, "with_spin_orbit": {"sizes_of_spin_moments_μB": {"Cr": 2.15, "Pu": {"from": 1.3, "to": 1.85}}, "net_spin_moment_μB_per_formula_unit": 7.71}, "without_it_on_the_same_k_points": {"sizes_of_spin_moments_μB": {"Cr": 2.14, "Pu": {"from": 1.42, "to": 2.02}}, "net_spin_moment_μB_per_formula_unit": 8.0}, "list_of_orders_from_another_structure_or_filling": [{"order": "parallel spins", "energy_meV_per_magnetic_atom": 0}, {"order": "spins opposed in 1/6 of the Cr–Pu pairs at 3.64 Å and 1/3 of the Pu–Pu pairs at 3.87 Å", "energy_meV_per_magnetic_atom": 7.8}, {"order": "spins opposed in half of the Cr–Pu pairs at 3.64 Å and 2/3 of the Pu–Pu pairs at 3.87 Å", "energy_meV_per_magnetic_atom": 28}, {"order": "Cr opposed to Pu (spins opposed in all of the Cr–Pu pairs at 3.64 Å and none of the Pu–Pu pairs at 3.87 Å)", "energy_meV_per_magnetic_atom": 65}]}, "ground_state": {"method": "r²SCAN", "program": "dft", "energy_above_hull_meV_per_atom": 157}, "notes_on_the_results": {"notes": ["By their coarse meshes of k-points, the list's energies can be several meV off.", "The runs in the list of orders had another structure, spin state or filling of the orbitals than the ground state, so their energies don't measure the coupling of its spins.", "The crystal's relaxation began in space group R-3m with 18 atoms in the primitive cell, and didn't keep that symmetry.", "The pairs that O bridges at over 140° are Cr–O–Pu at 3.63 Å (142°) and 3.68 Å (144°).", "This is the lowest state found from seven collinear starts. The list's distances and energies, per Cr or Pu atom, are from rougher runs with fewer k-points, on the structure to which parallel spins first relaxed. With the two compared states relaxed and with the full k-points, the best other state lies 7.7 meV per Cr or Pu atom higher. The list leaves out further states, from +31 up. In the list, the states at 0 and +65 are metals.", "Parallel spins gain 64 meV per Cr or Pu atom by a distortion that changes the crystal's symmetry, to which an opposed order led, and the comparison allows for that. Much of that gain may come from another filling of the f orbitals, and not from the atoms' moves."]}}